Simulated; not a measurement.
{"step": "Ni(CH2CHCH2)2* → Ni(CH2CHCH2)(CH2CCH2)* + H*", "covered_by": "I*, 6 in the cell, or 5.2 a nm²", "face": "NiSi₂(111)", "about": "Part of a network of reactions for the thermal atomic layer deposition of NiSi2 on itself. The slab was cut from the crystal at rev-vdW-DF2's lattice (a = 5.437 Å), and is 10.9 Å thick, with its lowest 50% of atoms held and Si outermost. In rev-vdW-DF2 it had the lowest surface energy of 18 endings of 9 low-index faces that aren't polar, each in its smallest cell, at chemical potentials midway between those of the film's equilibria with its two neighbouring solids. In rev-vdW-DF2's tests of this slab with Cl, CO and an adatom, a finer k-mesh than the energies' moved an energy of adsorption by up to 0.02 eV (2.5%), a wider cell (where the site was the same) by 0.009 eV (1.1%), and more held layers by 0.01 eV (1.2%), where the percentages are of those energies' mean size.", "method": "Plane-wave PAW DFT in our DFT code. rev-vdW-DF2 made the structures and vibrations, from starts that learned potentials proposed, and r²SCAN+rVV10, optB88-vdW and RPBE are single points on those structures. optB88-vdW is close kin to rev-vdW-DF2, so their agreement shows little. RPBE has no dispersion, so it binds large fragments too weakly, to the slab and to each other. A star marks what is adsorbed. Energies are electronic, with no zero-point energy unless they say so. PET-MAD ran with D3 dispersion. The slab is Ni36Si72, with its lowest 54 atoms held, in a cell of 1.15 nm² by 27.5 Å, with a dipole correction. Its k-mesh is 2×2 shifted for structures and 3×3 shifted for energies, which are extrapolated from a Gaussian smearing of 0.2 eV. Each energy had a search for lower electronic states. rev-vdW-DF2's also tested for a magnet, and the other methods have spin only where it found one. In a bond or a structure the slab's atoms are marked (s) and the layer's (l), and z is from the slab's highest atom under the layer alone. Atoms count as bonded within 1.22 times the sum of their covalent radii plus 0.1 Å, and hollows of different stacking aren't told apart. Wavenumbers are with the slab held still, so by the reduced mass the stretch of a bond to one of its atoms is too low, by up to about half where that atom is much the lighter. The layer is held still too, so the stretch of a heavy atom's bond to one of its light atoms can be several times too low. The layer's copies are spectators, and whatever the equation names is added to them. Every structure has that same count, which stay whole on the slab but are arranged anew, and its energy is taken against the layer alone, as its own search arranged it, which needn't be the lowest way. What is added can squeeze the spectators into the rest of a small cell, which can cost more than on a wide face at this coverage. Only a metal atom that is added, bare or in a complex, may bond to spectators, and not if one of its ligands is their like. Any other bond to one counts as another species, and so as another step. Whether such a layer would form, or last at a process's temperature, isn't tested here. Each reactant and product is at its lowest found, in a cell of its own with the whole layer. But Ni(CH2CHCH2)2* was sought by landing the free molecule, so a lower form may lie behind a barrier. A path may pass through such a form, and the values still count from the given one.", "the_layer_alone_in_rev-vdW-DF2": {"copies_by_their_bonds": {"I to 1 Si": 6}}, "search": "The learned potential PET-MAD began 18 scans and 40 guesses with the bonds half made, tried tops in 64 further arrangements of the spectators, and refined the lowest. DFT tried 3 of its lowest paths, and a lower one may exist. Moves between sites, of the spectators too, are taken to be faster than the step.", "known_errors": ["Against 15 barriers of small molecules on Ru, Rh, Ir and NiAl, derived from measurements (three are those of functionals that match molecular beams, one of them RPBE), the mean absolute error was 0.41 eV (46% of the mean size) in rev-vdW-DF2, 0.50 (55%) in r²SCAN+rVV10, 0.35 (39%) in optB88-vdW and 0.16 (18%) in RPBE. On average rev-vdW-DF2 put the 7 from the gas 0.56 eV (77%) too low, the 5 splittings on the surface 0.29 eV (31%) too low and the 3 recombinations 0.28 eV (22%) too high. In rev-vdW-DF2, 29 differences between them of over 0.2 eV (0.87 on average) were 58% off, and 86% had the right sign. So rev-vdW-DF2 missed our pass mark (0.2 eV and 25%, with differences under 50% off and 85% right in sign). RPBE met it. Trends between faces are barely tested. No measured case had a halogen, a precursor or a large ligand, or was on Mo or a silicide.", "In all 26 whole reactions that were checked against tabulated enthalpies (of metal halides, carbonyls and RuO₄), all four methods put the way from the gaseous precursor to the film too far uphill, by a mean 1.6 to 1.9 eV a molecule (47% to 57% of the mean size). Their spread doesn't show this error, and how it's shared among the steps is unknown.", "That check is of clean faces. Among spectators only two values were checked, water's binding among O on Ru and CO's barrier to burning among O on Rh (with 0.44 of a layer, against the measured 0.5), and the mean absolute error was 0.18 eV (20% of the mean size) in rev-vdW-DF2, 0.33 (37%) in r²SCAN+rVV10, 0.18 (21%) in optB88-vdW and 0.27 (30%) in RPBE. These are too few for a pass.", "A lower arrangement may exist. A fragment that is no step's reactant has seldom had such a start.", "Of 161 random states and tops on covered faces, a search twice as long from another seed found one lower by over 0.1 eV for 29 (18%), by 1.12 eV at most, and only a higher one for 25. It found one for 1 of the 2 that had none.", "In 14 random cases with no spin in the narrower cells, VASP's r²SCAN+rVV10 gave the saddles' heights over their two ends within 0.008 eV of this program's on average (1.0% of their mean size), and 0.04 eV at worst."], "outcome": "The top is a saddle that was converged on DFT's forces, with a negative curvature along its mode. DFT relaxations from its two sides gave the structures before and after it. Those could stop at 0.05 eV/Å, so either may be a shelf and no true minimum.", "top_above_the_reactants_eV": {"covered": {"rev-vdW-DF2": 1.46, "r²SCAN+rVV10": 1.49, "optB88-vdW": 1.53, "RPBE": 1.54, "range": "0.08 eV, 5% of their mean size (0.07 eV without RPBE)"}, "clean": {"rev-vdW-DF2": 1.43, "r²SCAN+rVV10": 1.5, "optB88-vdW": 1.45, "RPBE": 1.41}}, "top_above_the_free_molecule_eV": {"covered": {"rev-vdW-DF2": -0.43, "r²SCAN+rVV10": -0.7, "optB88-vdW": -0.4, "RPBE": 1.98, "range": "2.68 eV, 305% of their mean size (0.30 eV without RPBE)", "signs": "differ, but only by RPBE's"}, "clean": {"rev-vdW-DF2": -1.47, "r²SCAN+rVV10": -1.68, "optB88-vdW": -1.53, "RPBE": -0.11}}, "rise_of_the_top_from_the_clean_face_eV": {"rev-vdW-DF2": 1.04, "r²SCAN+rVV10": 0.98, "optB88-vdW": 1.13, "RPBE": 2.09, "range": "1.11 eV, 85% of their mean size (0.15 eV without RPBE)", "signs": "agree"}, "entrance": "PET-MAD pressed the molecule through the layer onto the slab and lifted it off in several ways, and DFT relaxed only the highest point of the lowest one or two, with the height of its centre held and springs that keep its bonds from stretching far, which can raise it. A point whose layer then moved by over 0.8 Å is passed over, so the easiest way in may be lower. It lay 3.5 Å from the slab, and at -0.44 eV against the free molecule in rev-vdW-DF2. So no clear barrier over the gas was seen, but the potential may hide one further in. The layer moved by up to 0.6 Å in that relaxation, so a point further in may lie higher.", "rates": {"about": "By transition-state theory, at kT/h over the highest in free energy of the top and the two sides, with no tunnelling, diffusion or count of equivalent paths. Where two fragments meet, a constant is per site, and is to be multiplied by both coverages. The adsorbate's atoms vibrate harmonically on a rigid slab, with imaginary modes and those under 50 cm⁻¹ raised to that, which understates the entropy of what is loosely bound. They leave out the layer's own vibrations and the entropy of its arrangements. The products apart have no energy here, so no rise to them is counted.", "°C": [200, 300, 400], "forward": {"rev-vdW-DF2_zero_point_change_to_the_top_eV": -0.22, "rev-vdW-DF2_prefactor_over_the_top_at_300_°C_per_s": "1.2e+13", "log10_rate_constant_per_s": {"rev-vdW-DF2": [-0.3, 2.1, 3.8], "r²SCAN+rVV10": [-0.6, 1.8, 3.6], "optB88-vdW": [-1.1, 1.5, 3.3], "RPBE": [-1.1, 1.4, 3.2], "range": [0.8, 0.7, 0.6], "range_without_RPBE": [0.8, 0.6, 0.5]}}, "from_the_gas": {"about": "Of an ideal gas that is trapped at every collision, and then either leaves or takes this step, on 15 sites a nm². It assumes a free way to where the path begins, which may be a ready hole in the layer, so the real chance may be orders of magnitude lower.", "collisions_per_site_and_s_at_10_Pa": [6800.0, 6200.0, 5700.0], "log10_chance_per_collision_if_the_way_in_is_free": {"rev-vdW-DF2": [-0.6, -1.4, -2.0], "r²SCAN+rVV10": [0.0, 0.0, -0.3], "optB88-vdW": [-0.8, -1.6, -2.2], "RPBE": [-26.2, -22.6, -20.0], "range": [26.2, 22.6, 19.7], "range_without_RPBE": [0.8, 1.6, 1.9]}}}, "in_rev-vdW-DF2": {"apart": {"Ni(CH2CHCH2)2*": "Ni to 1 Si; C to 1 Si (×2); Ni to a spectator's I"}, "along_the_path": {"before": {"eV_against_the_top_on_the_structures_mesh": -1.42, "parting_C13–H14_Å": 1.09, "bonded": "Ni to 1 Si; C to 1 Si (×2); Ni to a spectator's I"}, "top": {"eV_against_the_top_on_the_structures_mesh": 0.0, "parting_C13–H14_Å": 1.89, "bonded": "Ni to 1 Si; C to 1 Si (×2); H to 1 Ni and 1 Si; Ni to a spectator's I"}, "after": {"eV_against_the_top_on_the_structures_mesh": -0.01, "parting_C13–H14_Å": 2.22, "bonded": "Ni to 1 Si; C to 1 Si (×2); H to 1 Ni and 1 Si; Ni to a spectator's I"}}, "at_the_top": {"bonds_to_the_slab_Å": {"Ni1–Si(s)": [2.29], "C7–Si(s)": [1.89], "C10–Si(s)": [1.95], "H14–Ni(s)": [1.56], "H14–Si(s)": [1.85]}, "own_bonds_Å": {"Ni1–C2": 2.12, "Ni1–C5": 2.15, "C2–C5": 1.38, "C5–C7": 1.49, "Ni1–C13": 1.87, "C10–C13": 1.45, "Ni1–C15": 2.12, "C13–C15": 1.37}, "bader_charge_e": -1.24, "bader_charges_e": {"Ni1": 0.29, "C2": -0.11, "C5": -0.1, "C7": -0.66, "C10": -0.57, "C13": -0.21, "C15": -0.1}, "work_function_eV": {"the_layer_alone": 5.11, "with_it": 4.53}, "wavenumbers_cm-1": "268i 104 113 130 163 175 190 212 226 262 299 311 333 366 426 528 564 593 630 681 684 734 740 856 897 904 929 961 968 1021 1033 1104 1119 1162 1264 1338 1349 1372 1391 1481 1502 1526 2889 2902 2959 2960 2975 3037 3047 3074 3123", "to_the_nearest_spectators_Å": ["Ni1–I(l) 2.70", "H6–I(l) 2.65", "H9–I(l) 2.82"], "structure_Å": "Ni1 0.00 0.00 1.89; C2 1.42 -0.33 3.43; H3 1.05 -1.12 4.09; H4 1.56 0.65 3.88; C5 2.02 -0.63 2.23; H6 2.58 0.17 1.75; C7 2.37 -2.01 1.77; H8 3.38 -2.27 2.14; H9 1.67 -2.77 2.15; C10 -2.91 1.10 1.81; H11 -3.36 0.13 2.07; H12 -3.42 1.93 2.33; C13 -1.47 1.14 2.00; H14 -0.91 2.28 0.60; C15 -0.68 1.68 2.98; H16 -1.06 1.72 4.01; H17 0.23 2.26 2.80; Si(s) 0.52 1.25 0.04; Si(s) 2.43 -2.08 -0.11; Si(s) -3.31 1.28 -0.09; Ni(s) -1.36 2.48 -0.89; I(l) -1.44 -2.17 2.59; I(l) 4.86 1.32 2.48; I(l) 0.55 -5.34 2.45"}}, "notes": ["The two faces' tops are bound in unlike ways, so their difference includes a change of path.", "In RPBE the reactant lies above the free molecule at this structure, so barriers and rates from that state mean little there."], "run_times": ["a search for a fragment's layers with the learned potential PET-MAD (119 atoms): 1,634 s on 16 vCPUs (AMD EPYC).", "anneals by molecular dynamics, and relaxations with a learned potential, and not DFT (114 atoms): 97 s on one shared H100.", "relaxations with a learned potential, and not DFT (114 atoms): 1 s on one shared H100.", "rev-vdW-DF2 relaxation of a slab in our DFT code, 4 runs (114 atoms): 87 to 103 s each on 16 vCPUs (AMD EPYC).", "rev-vdW-DF2 single point on a slab in our DFT code, with a search for lower electronic states, 3 runs (114 to 131 atoms): 35 to 717 s each on 16 vCPUs (AMD EPYC, Intel Xeon).", "a search for a fragment's poses with the learned potential PET-MAD (125 atoms): 778 s on 16 vCPUs (AMD EPYC).", "a search for a step's saddles with the learned potential PET-MAD, 2 runs (125 to 131 atoms): 1,811 to 2,543 s each on 16 vCPUs (AMD EPYC, Intel Xeon).", "a search for a fragment's poses among spectators with the learned potential PET-MAD (131 atoms): 2,453 s on 16 vCPUs (Intel Xeon).", "rev-vdW-DF2 search for a saddle and its ends in our DFT code, with the learned potential PET-MAD choosing the steps (131 atoms): 3,030 s on 16 vCPUs (Intel Xeon).", "r²SCAN+rVV10 single point on a slab in our DFT code, with a search for lower electronic states, 2 runs (114 to 131 atoms): 231 to 670 s each on 16 vCPUs (AMD EPYC, Intel Xeon).", "optB88-vdW single point on a slab in our DFT code, with a search for lower electronic states, 2 runs (114 to 131 atoms): 96 to 263 s each on 16 vCPUs (AMD EPYC, Intel Xeon).", "RPBE single point on a slab in our DFT code, with a search for lower electronic states, 2 runs (114 to 131 atoms): 64 to 245 s each on 16 vCPUs (AMD EPYC, Intel Xeon).", "rev-vdW-DF2 force constants of an adsorbate by finite differences in our DFT code, 3 runs (131 atoms): 575 to 1,628 s each on 16 vCPUs (AMD EPYC, Intel Xeon)."]}